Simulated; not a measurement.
{"formula": "MgMoO4", "space_group": "P2/c", "property": "phonon spectrum", "method": {"name": "harmonic phonons by finite displacements in r²SCAN", "program": "Our DFT code for the forces and phonopy 4.13 for the dynamical matrices, with our own scripts for the force constants, their interpolation and the sums", "known_error": "In our tests of r²SCAN, 11 of 136 crystals with a measured structure had an imaginary mode, and in 7 crystals whose lowest mode was at 20i to 73i cm⁻¹, VASP's lay within 9 cm⁻¹ of it. Those tests had phonopy's usual interpolation, and not this one, which hasn't been tested against measurement. It's least sure for the softest sound waves, which it can make too stiff or too soft, above all in layers, chains or molecules."}, "notes": ["The force constants are from frozen waves at 10 distinct wavevectors, on a superlattice that is at least 13 Å across.", "The LO–TO splitting is from Born charges and ε∞ found by perturbation theory in our DFT code with r²SCAN.", "The optical frequencies at Γ are without the shift of the longitudinal modes.", "The zone's boundary is listed only where a wave doubles the cell.", "A negative frequency is an imaginary one.", "Wavevectors q are in the reciprocal axes of the conventional cell.", "The remaining notes are on the crystal's structure and ground state.", "The gap in r²SCAN is typically 20 to 30% too narrow, by our tests."], "caution": "Some of these results are doubtful; see the notes after them.", "values": {"has_imaginary_modes": true, "most_imaginary_frequency_cm-1": -18, "most_imaginary_at": "q = (0, 1/2, 0)", "highest_frequency_cm-1": 930, "optical_frequencies_at_gamma_cm-1": [110, 183, 184, 193, 238, 244, 263, 272, 277, 281, 288, 307, 315, 322, 351, 356, 362, 379, 397, 413, 430, 453, 497, 505, 533, 582, 666, 672, 713, 786, 806, 845, 903], "highest_longitudinal_frequency_at_gamma_cm-1": 923, "frequencies_at_zone_boundary_cm-1": {"q = (0, 1/2, 0)": [-18, 95, 112, 147, 153, 196, 214, 236, 252, 255, 256, 279, 286, 292, 292, 301, 355, 356, 377, 384, 392, 403, 409, 438, 441, 492, 517, 542, 592, 670, 716, 761, 775, 798, 896, 912], "q = (1/2, 0, 0)": [84, 104, 106, 171, 178, 192, 231, 232, 236, 257, 267, 274, 281, 291, 300, 305, 334, 340, 340, 349, 389, 413, 434, 444, 457, 470, 509, 542, 645, 678, 682, 692, 769, 860, 873, 926], "q = (1/2, 1/2, 0)": [108, 122, 125, 127, 191, 201, 220, 240, 248, 250, 271, 271, 294, 296, 302, 311, 323, 325, 354, 361, 382, 406, 420, 425, 455, 486, 492, 548, 649, 679, 682, 704, 795, 839, 891, 896], "q = (0, 0, 1/2)": [115, 115, 150, 150, 184, 184, 217, 217, 240, 240, 268, 268, 294, 294, 324, 324, 341, 341, 351, 351, 380, 380, 426, 426, 461, 461, 533, 533, 685, 685, 712, 712, 838, 838, 871, 871], "q = (0, 1/2, 1/2)": [123, 123, 159, 159, 192, 192, 221, 221, 250, 250, 262, 262, 293, 293, 306, 306, 340, 340, 358, 358, 399, 399, 424, 424, 474, 474, 527, 527, 678, 678, 704, 704, 803, 803, 889, 889], "q = (1/2, 0, 1/2)": [125, 125, 134, 134, 188, 188, 212, 212, 250, 250, 261, 261, 274, 274, 325, 325, 343, 343, 360, 360, 397, 397, 430, 430, 452, 452, 540, 540, 651, 651, 709, 709, 821, 821, 884, 884], "q = (1/2, 1/2, 1/2)": [126, 126, 150, 150, 195, 195, 212, 212, 239, 239, 266, 266, 276, 276, 321, 321, 352, 352, 370, 370, 393, 393, 409, 409, 480, 480, 523, 523, 638, 638, 724, 724, 816, 816, 878, 878]}, "dispersion_cm-1": {"(ζ, 0, 0)": {"ζ = 0": [0, 0, 0, 110, 183, 193, 201, 238, 244, 263, 272, 277, 288, 301, 310, 315, 322, 351, 356, 379, 397, 413, 420, 430, 480, 497, 505, 533, 603, 666, 672, 713, 806, 845, 903, 911], "ζ = 1/4*": [46, 73, 112, 116, 173, 195, 219, 234, 244, 266, 270, 273, 276, 303, 304, 311, 316, 349, 351, 379, 384, 406, 433, 439, 465, 483, 507, 538, 620, 674, 676, 706, 784, 856, 881, 926], "ζ = 1/2": [84, 104, 106, 171, 178, 192, 231, 232, 236, 257, 267, 274, 281, 291, 300, 305, 334, 340, 340, 349, 389, 413, 434, 444, 457, 470, 509, 542, 645, 678, 682, 692, 769, 860, 873, 926]}, "(0, ζ, 0)": {"ζ = 0": [0, 0, 0, 110, 183, 184, 193, 238, 244, 272, 277, 279, 281, 288, 307, 315, 330, 351, 362, 379, 394, 397, 413, 450, 453, 505, 529, 533, 582, 666, 713, 762, 786, 806, 903, 904], "ζ = 1/4*": [-9, 59, 92, 112, 176, 193, 204, 234, 250, 265, 269, 277, 280, 288, 303, 310, 330, 365, 372, 374, 395, 400, 412, 444, 446, 499, 521, 540, 588, 668, 714, 762, 779, 803, 899, 909], "ζ = 1/2": [-18, 95, 112, 147, 153, 196, 214, 236, 252, 255, 256, 279, 286, 292, 292, 301, 355, 356, 377, 384, 392, 403, 409, 438, 441, 492, 517, 542, 592, 670, 716, 761, 775, 798, 896, 912]}, "(0, 0, ζ)": {"ζ = 0": [0, 0, 0, 110, 183, 184, 193, 238, 263, 272, 277, 277, 288, 291, 315, 322, 337, 351, 356, 379, 393, 397, 413, 430, 456, 497, 505, 533, 666, 672, 713, 743, 806, 845, 856, 903], "ζ = 1/4*": [63, 72, 124, 146, 177, 191, 194, 214, 242, 264, 279, 286, 287, 290, 312, 325, 341, 346, 362, 366, 381, 396, 407, 432, 457, 479, 521, 534, 665, 689, 710, 730, 818, 849, 850, 895], "ζ = 1/2": [115, 115, 150, 150, 184, 184, 217, 217, 240, 240, 268, 268, 294, 294, 324, 324, 341, 341, 351, 351, 380, 380, 426, 426, 461, 461, 533, 533, 685, 685, 712, 712, 838, 838, 871, 871]}}, "density_of_states": {"bin_width_cm-1": 50, "percent_of_modes": [0, 2, 8, 6, 9, 13, 11, 10, 7, 5, 5, 0, 2, 5, 4, 2, 3, 5, 1], "percent_imaginary": "<0.1"}, "mean_frequency_cm-1": null, "zero_point_energy_meV_per_atom": null, "vibrational_entropy_J_per_K_mol_atoms": null, "isochoric_heat_capacity_J_per_K_mol_atoms": null}, "structure": {"cell": {"a": 4.691, "b": 5.701, "c": 4.884, "beta": 89.98}, "sites": [["Mg", "2e", 0, 0.177, 0.25], ["Mo", "2f", 0.5, 0.6895, 0.25], ["O", "4g", 0.2438, 0.1217, 0.5975], ["O", "4g", 0.2836, 0.3931, 0.0591]], "relaxed_in": "r²SCAN", "starting_structure": "a calculated one from the Materials Cloud three-dimensional crystals database, as copied in the data set Massive Atomic Diversity"}, "ground_state": {"method": "r²SCAN", "program": "our DFT code", "energy_above_hull_meV_per_atom": 6, "magnetic_order": "none"}, "notes_on_the_results": {"notes": ["For the interpolation, each force constant, apart from the dipoles' part, which is summed by Ewald's method, is shared among its pair's periodic images, with weights that fall as the seventh power of their distance, and the shares are then adjusted to meet Born and Huang's conditions of rotational invariance and zero stress. That leaves the modes at the superlattice's own wavevectors as they were calculated.", "There are imaginary modes at 1 of the 10 wavevectors that were calculated. The lowest calculated mode is 18i cm⁻¹ at q = (0, 1/2, 0). It has 68% of its kinetic energy on Mo, 19% on O and 13% on Mg. Mo moves furthest. So the crystal would probably distort at 0 K, unless zero-point motion prevents it. Heat can make such a structure stable, which harmonic phonons can't show.", "The sums over the modes don't count as values, since they need every mode to be real. With every imaginary mode taken as a real one of the same size, the sums over the zone give a mean frequency of 408 cm⁻¹, a zero-point energy of 75.9 meV per atom, and at 298 K an entropy of 16.3 and a heat capacity of 18.0 J/(K·mol of atoms). The lowest gap in the spectrum runs from 548 to 582 cm⁻¹.", "The dispersion's lines are in the reciprocal axes of the conventional cell, and run from Γ up to the wave that doubles the primitive cell. A point with * is interpolated, which is least sure for the lowest branches, and can make a real mode imaginary, or an imaginary one real. At ζ = 0 the longitudinal modes have their shift for that direction.", "The remaining notes are on the crystal's structure and ground state.", "The crystal lies 6 meV per atom above another structure of this formula, a measured one (COD 2300504) in space group C2/m."]}, "run_times": {"this_property": ["Our DFT code, r²SCAN single point, 21 runs (12 atoms, 128 k-points): 10 to 20 s each on 4 vCPUs (AMD EPYC), summing to 6.0 min.", "Our DFT code, r²SCAN single point, 64 runs (24 atoms): from 7 s to 19 s (both of those: 64 k-points) on 16 vCPUs, summing to 11 min.", "Our DFT code, r²SCAN single point, 37 runs (48 atoms, 32 k-points): 17 to 30 s each on 16 vCPUs, summing to 13 min.", "Our DFT code, r²SCAN DFPT permittivity and Born charges with their ground state (12 atoms, 108 k-points, further k-points of its own for the field's response): 8 s on 16 vCPUs (AMD EPYC).", "phonopy, phonon spectrum and thermal properties from given force constants (12 atoms): 5 s on 4 vCPUs (AMD EPYC).", "phonopy, phonon spectrum and thermal properties from given force constants (12 atoms): 30 s on 1 vCPU (Intel Xeon).", "phonopy, phonon density of states from given force constants (12 atoms): 10 s on 1 vCPU (Intel Xeon).", "phonopy, phonon dispersion from given force constants (12 atoms): 1 s on 1 vCPU (Intel Xeon).", "Together these used 6.9 vCPU-hours."]}}